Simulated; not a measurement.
{"formula": "Cd2Si2AsP3", "space_group": "C2", "property": "surface energy and band edges", "of": {"face": "(0 0 1)", "termination": "half a plane of As, with Cd at 0.65 Å beneath it as cut"}, "method": {"name": "r²SCAN on a slab, with HSE06 for the band edges that are marked so", "program": "dft", "known_error": "In our tests on ten faces, ionisation energies were on average 0.4 eV off in HSE06 and 0.8 in r²SCAN, and up to 1.1 and 1.7 too low (MgO), and seven faces' affinities 0.3 and 0.4 eV off on average, and up to 0.9 and 1.2; the surface energy is untested."}, "notes": ["The band edges are the crystal's own, and leave out the face's states in the gap.", "The cut leaves half of one plane on each side, and a face that ends in a whole plane can have very different values.", "The cut breaks 5.8 Cd–P (2.58 Å), 2.9 Cd–As (2.64 Å) and 2.9 Si–As (2.35 Å) bonds per nm², for the two new faces together.", "The slab is bare and stoichiometric. A learned potential (PET-OMat) chose its cut and starting positions, from which r²SCAN relaxed it, with its middle held. A reconstruction may have been missed.", "The remaining notes are on the crystal's structure and ground state.", "The gap in r²SCAN is typically 20 to 30% too narrow, by our tests."], "caution": "Some of these results are doubtful; see the notes after them.", "structure": {"cell": {"a": 12.007, "b": 5.73, "c": 5.77, "beta": 118.15}, "sites": [["Cd", "4c", 0.1289, 0, 0.8713], ["Si", "4c", 0.1271, 0.4871, 0.3822], ["As", "2a", 0, 0.7016, 0], ["P", "2b", 0, 0.2861, 0.5], ["P", "4c", 0.2497, 0.2394, 0.2969]], "relaxed_in": "r²SCAN", "starting_structure": "a calculated one from the Open Quantum Materials Database", "slab": {"atoms": 64, "thickness_A": 20.3, "surface_cell": {"a": 5.73, "b": 12.01, "gamma": 90.0}}}, "values": {"surface_energy_J_per_m2": 0.85, "ionisation_energy_eV": 4.94, "electron_affinity_eV": 3.41, "ionisation_energy_hse06_eV": 5.12, "electron_affinity_hse06_eV": 3.22, "gap_at_face_eV": 1.12, "filled_surface_states_above_valence_top_eV": 0.14, "empty_surface_states_below_conduction_bottom_eV": 0.27, "tensile_surface_stress_averaged_over_directions_N_per_m": 2.5, "outer_atoms_move_out_from_slab_middle_A": {"As": -0.33}}, "ground_state": {"method": "r²SCAN", "program": "dft", "energy_above_hull_meV_per_atom": 3, "magnetic_order": "none"}, "notes_on_the_results": {"notes": ["Relaxing forms new As–P bonds of 2.49 Å.", "It moves Cd atoms by up to 1.2 Å, so the values are of a face that has rearranged, and may no longer end as it was cut."]}, "run_times": {"this_property": ["The learned potential PET-OMat, first guess at the structure, which DFT may not use (8 atoms): 11 s on 4 vCPUs (AMD EPYC).", "The learned potential PET-OMat, screening and relaxations of candidate slabs, 3 runs (at most 128 atoms): from 60 s (1 face) to 8.2 min (15 faces) on 16 vCPUs (AMD EPYC), summing to 11 min.", "r²SCAN single point, 19 runs: from 9 s (24 atoms, 12 k-points, cell with vacuum) to 2.3 min (32 atoms, 100 k-points, cell with vacuum) on 16 vCPUs (AMD EPYC), summing to 14 min.", "r²SCAN single point, 8 runs: from 9 s (8 atoms, 72 k-points) to 58 s (48 atoms, 3 k-points, cell with vacuum) on 4 vCPUs, summing to 3.1 min.", "r²SCAN relaxation in a fixed cell, 2 runs (24 atoms, 9 k-points, cell with vacuum, 5 steps): 40 to 65 s each on 4 vCPUs.", "r²SCAN relaxation in a fixed cell, 8 runs (cell with vacuum): from 35 s (40 atoms, 9 k-points, 5 steps) to 95 s (64 atoms, 8 k-points, 7 steps) on 16 vCPUs (AMD EPYC), summing to 8.0 min.", "r²SCAN single point with band energies, 5 runs (cell with vacuum): from 53 s (40 atoms, 12 k-points, bands at 20 k-points) to 3.2 min (64 atoms, 15 k-points, bands at 22 k-points) on 16 vCPUs (AMD EPYC), summing to 9.2 min.", "r²SCAN single point with band energies, 2 runs (8 atoms, bands at 1 k-point): 9 s (60 k-points) and 9 s (48 k-points) on 4 vCPUs (AMD EPYC).", "HSE06 single point with band energies (8 atoms, 60 k-points, bands at 5 k-points): 30 s on 16 vCPUs (AMD EPYC).", "HSE06 single point, 5 runs (cell with vacuum): from 2.5 min (24 atoms, 4 k-points) to 2.1 h (48 atoms, 6 k-points) on 16 vCPUs (AMD EPYC), summing to 3.1 h.", "Together these used 61 vCPU-hours.", "These runs were for 6 cuts of its faces together."]}}